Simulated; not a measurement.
{"formula": "K2PaCl4F2", "space_group": "C2/m", "property": "electric field gradients and quadrupole couplings", "method": {"name": "r²SCAN+rVV10", "program": "dft", "known_error": "In our tests on 74 crystals, none a known magnet or with a U, 83 quadrupole couplings lay typically 10% from the measured ones, but small ones can be far off, and in four salts with nearly degenerate d orbitals Fe's Mössbauer splittings were mostly 1.6 to 3 times too large."}, "notes": ["The gradients are for atoms at rest. Vzz is the tensor's principal value of largest size. A coupling is the size of eQVzz/h, for the isotope's tabulated quadrupole moment Q (Stone, IAEA, INDC(NDS)-0833, 2021).", "Spin–orbit coupling is left out, which can move the gradients at and beside Pa. In our tests it moved some heavy elements' by next to nothing, and Bi's in Bi₂Se₃ by over half.", "The gradients are those of the magnetic state, whose order, uneven filling of the orbitals or slight distortion can give a site a gradient or an asymmetry that the structure's symmetry forbids. Where it makes a site's atoms differ, the largest is given. An NQR line leaves out the hyperfine field of that order, which would split it.", "The remaining notes are on the crystal's structure and ground state.", "Few compounds of Pa have been made, so a missing competing phase is likelier than usual.", "A partly filled 5f shell has several states in r²SCAN, and a calculation can end in one that is up to 0.1 eV per atom above the lowest, with another gap and another ranking of the magnetic orders.", "r²SCAN puts the filled 5f levels of protactinium too high and the empty ones too low, so the real gap may be much wider than r²SCAN's, as it was by 1.5 to 2 eV in our tests of three dioxides.", "With spin–orbit coupling a gap in r²SCAN+rVV10 is usually too narrow, so it needn't be nearer the real one than the gap without.", "r²SCAN+rVV10 can choose the wrong magnetic order, or give one to a crystal that really has none."], "caution": "Some of these results are doubtful; see the notes after them.", "structure": {"cell": {"a": 11.266, "b": 7.495, "c": 5.392, "beta": 99.83}, "sites": [["K", "4i", 0.3339, 0, 0.6827], ["Pa", "2a", 0, 0, 0], ["Cl", "8j", 0.1097, 0.2634, 0.7868], ["F", "4i", 0.146, 0, 0.3034]], "relaxed_in": "r²SCAN+rVV10", "starting_structure": "a calculated one from the Alexandria database"}, "values": {"sites": {"K": {"Vzz_1e21_V_per_m2": -1.16, "asymmetry": 0.65, "isotope": "39K", "quadrupole_coupling_size_MHz": 1.69, "highest_NQR_line_MHz": 0.904}, "Pa": {"Vzz_1e21_V_per_m2": null}, "Cl": {"Vzz_1e21_V_per_m2": -3.26, "asymmetry": 0.86, "Vzz_axis": "at 85° to its shortest bond (to Pa)", "isotope": "35Cl", "quadrupole_coupling_size_MHz": 6.44, "highest_NQR_line_MHz": 3.6}, "F": {"Vzz_1e21_V_per_m2": 1.58, "asymmetry": 0.55}}}, "ground_state": {"method": "r²SCAN+rVV10", "program": "dft", "energy_above_hull_meV_per_atom": 31, "magnetic_order": "ferromagnetic", "kind_of_order_is_decided_in_this_method": false}, "notes_on_the_results": {"notes": ["In 10²¹ V/m², Vzz comes out as −45.9 (asymmetry 0.36) at Pa. That isn't given as a value, since the f shell may be partly filled, and this calculation can't be relied on for which of its orbitals are filled.", "By Löwdin's projections, Cl's p orbital along the axis of Vzz holds 1.88 electrons, and the two across it 1.82 each on average. These counts move charge from anions to cations, so they compare only between sites with like neighbours, and to about 0.03 electron. In our tests an imbalance of under 0.2 electron followed the gradient poorly.", "Where the asymmetry is near 1, Vzz's sign and axis say little.", "The remaining notes are on the crystal's structure and ground state.", "The ground state's moments on protactinium are the spins alone, without the orbital moments that spin–orbit coupling brings. The real moments on protactinium, and their order, may be quite different, or they may vanish.", "The magnetic order is undecided, since the lowest states are too close to rank with confidence.", "The gap depends on the order: in r²SCAN+rVV10 and on the same k-points, another state, with opposed spins and no net moment, has a gap that is 0.06 eV wider."]}, "run_times": {"this_property": ["r²SCAN+rVV10 single point with electric field gradients (9 atoms, 252 k-points, spin-polarised): 35 s on 16 vCPUs (Intel Xeon).", "r²SCAN+rVV10 single point (9 atoms, 252 k-points, spin-polarised): 39 s on 16 vCPUs (Intel Xeon).", "Together these used 20 vCPU-minutes."]}}